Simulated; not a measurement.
{"formula": "NdGa6", "space_group": "P4/nbm", "property": "orbital make-up of the electronic states", "method": {"name": "r²SCAN, with Löwdin's projections of the states", "program": "our DFT code", "known_error": "In our tests on 61 crystals, our DFT code and VASP agreed within 0.05 eV on a centre and 1 point on a share nine times in ten, but another choice of orbitals often changes a share by 10 to 60% of itself, and typically moves a centre by 0.1 eV, or by 0.3 for an early metal's d and 0.7 for a metal's p."}, "notes": ["Our DFT code projects the states on free atoms' orbitals, made orthogonal by Löwdin's method, and our own script averages over energy, so counts and shares are approximate.", "A shell's centre is the mean energy of the middle 80% of its filled states, over all its element's atoms, and its marks are the means around their 10% and 90% points. Its count includes its share of the bonds, so a formally empty shell has one too.", "Energies are from the Fermi level, and states are counted down to −17 eV. A shell may have gaps between its marks, so its centre is a mean and needn't be a level. Weight in a distant band can pull a mark far out, and the centre too.", "Densities of states are of both spins, and are converged to about 5%, except beside narrow peaks and in dips. Those at the Fermi level are averaged over about 0.1 eV, so beside a steep edge they take in its tail.", "The rest of the states lies in shells that aren't named, such as most elements' outer s, or in no orbital, as between the atoms. Most metals' empty p shells aren't projected on, so their neighbours' counts and shares take in part of that weight.", "The d shell of Nd is wide enough to take in part of the neighbours' states, so its weight in the filled states and at the Fermi level can be too high.", "The remaining notes are on the crystal's structure and ground state.", "Nd is calculated as trivalent, with its 4f electrons held in the core, so their moment and levels are left out. Its PAW file is pslibrary's, regenerated with an added f projector that was set by agreement with VASP."], "structure": {"origin_choice": 2, "cell": {"a": 6.017, "c": 7.597}, "sites": [["Nd", "2c", 0.75, 0.25, 0], ["Ga", "4g", 0.25, 0.25, 0.1611], ["Ga", "8m", 0.0443, 0.9557, 0.3458]], "relaxed_in": "r²SCAN", "starting_structure": "a calculated one from the Materials Project"}, "values": {"filled_shells": {"Nd 5d": {"electrons_per_atom": 2.3, "centre_eV": -2.52, "lower_mark_eV": -7.3, "upper_mark_eV": -0.5}, "Ga 4s": {"electrons_per_atom": 1.0, "centre_eV": -6.68, "lower_mark_eV": -10.2, "upper_mark_eV": -2.4}, "Ga 4p": {"electrons_per_atom": 2.0, "centre_eV": -3.75, "lower_mark_eV": -8.7, "upper_mark_eV": -1.1}}, "states_at_the_fermi_level_per_eV_per_atom": 0.12, "mean_states_per_eV_per_atom_in_ranges_from_the_fermi_level": {"−1.5 to 0 eV": 0.32, "−0.3 to 0 eV": 0.12, "0 to 0.3 eV": 0.13, "0 to 1.5 eV": 0.34}, "shares_at_the_fermi_level_percent": {"Ga 4p": 50, "Nd 5d": 30, "Ga 4s": 18, "the rest": 3}, "states_at_the_fermi_level_per_eV_per_atom_of_its_element": {"Nd 5d": 0.25, "Ga 4s": 0.025, "Ga 4p": 0.07}}, "ground_state": {"method": "r²SCAN", "program": "our DFT code", "energy_above_hull_meV_per_atom": 0, "magnetic_order_without_4f_moments": "none"}, "notes_on_the_results": {"notes": ["Within 1.5 eV of the Fermi level the density of states, per eV and atom and averaged over about 0.1 eV, is highest (0.65) at +1.20 eV. Within 1.5 eV of the Fermi level it is lowest (0.11) at −0.05 eV."]}, "run_times": {"this_property": ["Our DFT code, r²SCAN single point with density of states (14 atoms, 180 k-points, 1,089-point k-mesh for the density of states): 37 s on 16 vCPUs (AMD EPYC)."]}}